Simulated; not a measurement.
{"formula": "SrZn(SeO4)2", "space_group": "R-3", "property": "effective masses", "method": {"name": "r²SCAN without spin–orbit coupling or phonons, as the bare bands' conductivity masses, averaged over each edge's carriers at 300 K", "program": "The DFT code and BoltzTraP2 26.3.1", "known_error": "We have no test on bands as narrow as its holes', whose masses depend strongly on the functional, and whose real carriers often hop as small polarons, while in our tests the electrons' masses of 12 semiconductors were 8% off HSE06's."}, "notes": ["A carrier's mass is the harmonic mean over directions.", "The distance to the next band is the least at one k-point, among the states within 0.1 eV of the edge.", "Coordinates of k are in the reciprocal axes of the conventional cell.", "The remaining notes are on the crystal's structure and ground state.", "The gap in r²SCAN is typically 20 to 30% too narrow, by our tests."], "caution": "Some of these results are doubtful; see the notes after them.", "structure": {"cell": {"a": 4.951, "c": 21.732}, "sites": [["Sr", "3a", 0, 0, 0], ["Zn", "3b", 0, 0, 0.5], ["Se", "6c", 0, 0, 0.2451], ["O", "6c", 0, 0, 0.321], ["O", "18f", 0.0002, 0.3202, 0.2242]], "relaxed_in": "r²SCAN", "starting_structure": "a calculated one from the Alexandria database"}, "values": {"electron_mass_mₑ": 0.48, "electron_masses_by_direction_mₑ": {"in the ab plane": 0.45, "along c": 0.57}, "electron_density_of_states_mass_mₑ": 0.47, "effective_density_of_conduction_states_at_300_K_per_cm3": 8.2e+18, "conduction_bottom_at": "Γ", "distance_to_the_next_conduction_band_eV": 1.45, "hole_mass_mₑ": 5.7, "hole_masses_by_direction_mₑ": {"in the ab plane": 4.5, "along c": 12}, "hole_density_of_states_mass_mₑ": 21, "effective_density_of_valence_states_at_300_K_per_cm3": 2.4e+21, "valence_top_at": "zone-boundary point k = (0.5, 0, 0.5)", "distance_to_the_next_valence_band_eV": 0.0}, "ground_state": {"method": "r²SCAN", "program": "dft", "energy_above_hull_meV_per_atom": 51, "magnetic_order": "none"}, "notes_on_the_results": {"notes": ["HSE06 puts the valence top at zone-boundary point k = (0, 0, 1.5), so the holes' masses may differ from these."]}, "run_times": {"this_property": ["r²SCAN single point with band energies, 3 runs (12 atoms, 81 k-points): from 7 s (bands at 3 k-points) to 10 s (bands at 68 k-points) on 4 vCPUs (AMD EPYC), summing to 24 s.", "r²SCAN single point with band energies, 4 runs (12 atoms, 81 k-points): from 13 s (bands at 260 k-points) to 15 s (bands at 304 k-points) on 16 vCPUs (AMD EPYC), summing to 54 s.", "BoltzTraP2, band interpolation and Boltzmann transport (12 atoms, 6 bands, 595 irreducible k-points): 33 s on 4 vCPUs (AMD EPYC).", "Together these used 18 vCPU-minutes."]}}